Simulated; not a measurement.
{"formula": "CaGeF6", "space_group": "Fm-3m", "property": "refractive index and optical absorption", "method": {"name": "r²SCAN by independent particles, moved to HSE06's gap, without excitons, local fields, phonons or spin–orbit coupling", "program": "dft", "known_error": "In our tests on 54 crystals with direct gaps over 1.2 eV, it missed the refractive index measured below the gap by 3% on average, while Abbe numbers were about a quarter too high, and absorption near the edge was often only half the measured."}, "notes": ["The onsets rest on HSE06's gap, which is too narrow in such halides, and leave out excitons, which lower a real edge and so take back part of that error. In our tests on five, that gap lay from 1.5 eV under the measured edge of absorption to 0.3 above it.", "The remaining notes are on the crystal's structure and ground state.", "The gap of a halide in r²SCAN is typically 25 to 35% too narrow, by our tests."], "caution": "The crystal's structure or ground state is in some doubt; see the notes after the results.", "structure": {"cell": {"a": 8.081}, "sites": [["Ca", "4a", 0, 0, 0], ["Ge", "4b", 0.5, 0.5, 0.5], ["F", "24e", 0.2776, 0, 0]], "relaxed_in": "r²SCAN", "starting_structure": "a calculated one from the Open Quantum Materials Database"}, "values": {"refractive_index_at_long_wavelengths": 1.35, "electronic_permittivity": 1.81, "refractive_index_at_589_nm": 1.35, "abbe_number": 110, "onset_of_direct_absorption_at_1_per_μm_eV": 9.55, "onset_above_band_gap_eV": 0.73, "onset_of_direct_absorption_at_10_per_μm_eV": 9.84, "direct_absorption_at_589_nm_per_μm": 0, "efficiency_of_an_ideal_solar_cell_0.5_μm_thick_by_direct_absorption_percent": 0.0}, "ground_state": {"method": "r²SCAN", "program": "dft", "energy_above_hull_meV_per_atom": 7, "magnetic_order": "none"}, "notes_on_the_results": {"notes": ["Every transition is moved up by 1.45 eV, which makes the least direct gap 8.82 eV, as in HSE06. That is also its band gap.", "The transition across r²SCAN's least direct gap, at Γ, is forbidden or nearly so: its Kane energy 2|p|²/m is under 0.01 eV. The first transition at that point whose mean Kane energy is 1 eV or more lies 0.74 eV higher.", "Direct absorption that is under 1 per μm, but can still matter in a thick piece, begins at the least direct gap of 8.82 eV.", "Up to 16 eV, the mean ε₂, smoothed by 0.1 eV, has peaks of 1.6 at 10.8 eV, 1.4 at 12.5 eV, 2.7 at 13.5 eV and 1.7 at 14.8 eV.", "The remaining notes are on the crystal's structure and ground state.", "The crystal lies 7 meV per atom above another structure of this formula, one built by analogy with a form of CaSnF₆, in space group R-3."]}, "run_times": {"this_property": ["HSE06 single point (8 atoms, 4×4×4 k-mesh): 7 s on 16 vCPUs (AMD EPYC).", "r²SCAN single point with independent-particle optics, 2 runs (8 atoms, 5×5×5 k-mesh): 5 s (1 k-point for the optics, 26 empty bands) and 23 s (37 empty bands, k·p interpolation between the k-points) on 4 vCPUs (AMD EPYC).", "Together these used 3.7 vCPU-minutes."]}}